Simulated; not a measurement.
{"formula": "CuScSnSe3", "space_group": "C2/m", "property": "orbital make-up of the electronic states", "method": {"name": "r²SCAN, with Löwdin's projections of the states", "program": "our DFT code", "known_error": "In our tests on 61 crystals, our DFT code and VASP agreed within 0.05 eV on a centre and 1 point on a share nine times in ten, but another choice of orbitals often changes a share by 10 to 60% of itself, and typically moves a centre by 0.1 eV, or by 0.3 for an early metal's d and 0.7 for a metal's p."}, "notes": ["Our DFT code projects the states on free atoms' orbitals, made orthogonal by Löwdin's method, and our own script averages over energy, so counts and shares are approximate.", "A shell's centre is the mean energy of the middle 80% of its filled states, over all its element's atoms, and its marks are the means around their 10% and 90% points. Its count includes its share of the bonds, so a formally empty shell has one too.", "Energies are from the valence-band top, and states are counted down to −12 eV, or −17 for Sc 3d, Sn 5s, Sn 5p and Se 4p. A shell may have gaps between its marks, so its centre is a mean and needn't be a level. Weight in a distant band can pull a mark far out, and the centre too.", "The shares of the highest filled and the lowest empty state are means over any states that are degenerate with them. Those within 0.3 eV can differ, since a flatter band nearby can outweigh that state.", "The rest of the states lies in shells that aren't named, such as most elements' outer s, or in no orbital, as between the atoms. Most metals' empty p shells aren't projected on, so their neighbours' counts and shares take in part of that weight.", "The d shell of Sc is wide enough to take in part of the neighbours' states, so its weight in the filled states can be too high.", "These states are calculated without spin–orbit coupling, which would split Se 4p and Sn 5p.", "The remaining notes are on the crystal's structure and ground state.", "r²SCAN puts Cu's and Ag's filled d levels too high, so such a compound's gap is typically 0.6 to 1.1 eV too narrow, and can close."], "values": {"filled_shells": {"Cu 3d": {"electrons_per_atom": 9.8, "centre_eV": -2.29, "lower_mark_eV": -3.8, "upper_mark_eV": -1.3}, "Sc 3d": {"electrons_per_atom": 1.7, "centre_eV": null, "lower_mark_eV": null, "upper_mark_eV": -1.3}, "Sn 5s": {"electrons_per_atom": 1.9, "centre_eV": -6.29, "lower_mark_eV": -9.1, "upper_mark_eV": -1.4}, "Sn 5p": {"electrons_per_atom": 1.6, "centre_eV": null, "lower_mark_eV": null, "upper_mark_eV": -2.0}, "Se 4p": {"electrons_per_atom": 4.7, "centre_eV": -3.55, "lower_mark_eV": -5.8, "upper_mark_eV": -1.4}}, "shares_within_0.3_eV_of_the_valence_band_top_percent": {"Se 4p": 57, "Sn 5s": 25, "Sn 5p": 5, "Cu 3d": 5, "Sc 3d": 3, "the rest": 5}, "shares_within_0.3_eV_of_the_conduction_band_bottom_percent": {"Sc 3d": 58, "Sn 5p": 24, "Se 4p": 5, "Cu 3d": 2, "the rest": 10}, "shares_of_the_highest_filled_state_percent": {"Se 4p": 63, "Sn 5s": 27, "Cu 3d": 3, "Sn 5p": 2, "Sc 3d": 1, "the rest": 4}, "shares_of_the_lowest_empty_state_percent": {"Sc 3d": 45, "Sn 5p": 30, "Se 4p": 5, "Cu 3d": 2, "the rest": 18}}, "structure": {"cell": {"a": 17.602, "b": 3.902, "c": 8.047, "beta": 102.5}, "sites": [["Cu", "4i", 0.0387, 0, 0.7034], ["Sc", "4i", 0.3375, 0, 0.4172], ["Sn", "4i", 0.3722, 0, 0.9288], ["Se", "2a", 0, 0, 0], ["Se", "2d", 0, 0.5, 0.5], ["Se", "4i", 0.1772, 0, 0.3571], ["Se", "4i", 0.1767, 0, 0.8172]], "relaxed_in": "r²SCAN", "starting_structure": "a calculated one from the Open Quantum Materials Database"}, "ground_state": {"method": "r²SCAN", "program": "our DFT code", "energy_above_hull_meV_per_atom": 99, "magnetic_order": "none"}, "notes_on_the_results": {"notes": ["Part of Sc 3d lies far down, among the s bands, which pull its lower mark down to −9.3 eV, and can pull its centre too, which comes out at −3.33 eV, so neither is given as a value.", "Part of Sn 5p lies far down, among the s bands, which pull its lower mark down to −13.7 eV, and can pull its centre too, which comes out at −5.20 eV, so neither is given as a value."]}, "run_times": {"this_property": ["Our DFT code, r²SCAN single point with density of states (12 atoms, 256 k-points, 1,575-point k-mesh for the density of states): 2.5 min on 16 vCPUs (Intel Xeon)."]}}